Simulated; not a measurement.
{"property": "XPS core-level shifts at a defect", "host": "4H-SiC", "formula": "SiC", "space_group": "P6_3mc", "defect": "an interstitial C next to an interstitial O", "symbol": "C_i–O_i(+2)", "charge": 2, "series": ["Core-level shifts of O in 4H-SiC", "Core-level shifts of the host's atoms around an interstitial guest next to an interstitial C in 4H-SiC"], "method": "Every value is calculated by DFT, and not measured, in the plane-wave PAW program VASP 6.6.1. The cell has 160 sites, on a lattice from r²SCAN in our DFT code, with one mean-value k-point, a cutoff of 410 eV and the PAW files C, O and Si_GW. The start is the lowest state of this charge in an earlier search of many sites, shapes and spins, in r²SCAN and HSE06. Its relaxation is in the meta-GGA r²SCAN, as a closed shell. That state's bonds, charges and core levels are used to choose at most three atoms, within 5.5 Å of the defect. On that structure, r²SCAN, the screened hybrid HSE06 and the GGA PBEsol give each one's binding energy as the difference of two total energies (ΔSCF), without and with a whole core hole. Its electron leaves the cell, the valence electrons relax, and the atoms and the other core electrons are held. The hole has no spin, and there is no spin–orbit coupling. Such an energy holds a constant of the PAW file, so only its shift is given, from a reference in the same supercell. Our own code aligns each cell with the perfect one by its far atoms' core levels, and takes out the potential of a charged defect's images, as Kumagai and Oba's point charges (Phys. Rev. B 89, 195205) in the crystal's calculated static permittivity. Bader charges are from critic2, with the smooth valence density summed in the whole density's basins, so they can differ from all-electron ones. The warm-ups start from neutral atoms' density, which in a charged cell draws a harmless warning from VASP's mixer (BRMIX).", "definitions": "A positive shift is to a higher binding energy. It's that between two peaks of one sample, with one Fermi level, in the limit of few defects. A defect that moves the Fermi level also moves all the peaks together, which isn't counted. A charged defect's own potential is counted, with no screening by free carriers or by a nearby defect of the other sign. The initial-state part is from the Kohn–Sham core level in the ground state, and the screening part is the rest, which is negative where the electrons screen the hole better than at the reference. The final state is the one that an SCF with a closed shell reached, and there are no satellites, widths or intensities. Few atoms lie beside a dilute defect, so a shift doesn't show that its peak could be seen. A small v is a vacancy.", "lab_check": "This method missed its lab check, whose mark was a mean miss of 25%. On 36 shifts of a host's atom with one or two known bonds changed, r²SCAN's mean miss was 0.63 eV, or 56% of the measured shifts' mean size (59% in HSE06 and 52% in PBEsol). Of the 34 that were measured at 0.3 eV or more, it gave 33 the right sign and 1 almost no shift, but it gave the smaller shift of Si–H in silicon the wrong sign. All are lines of O, C, Si, Ge or As, so no metal's line was checked, and none was measured at a lone defect in a bulk crystal. They are of the same bond at a surface, at an interface or in a film, where its strain, screening and charge differ. Our shift was too large in 13 of the 14 where our defect was charged (mostly O–H), and too small in 15 of the 22 where it was neutral. On 6 shifts between two forms of a guest, mostly in heavily doped or implanted samples, r²SCAN's mean miss was 2.55 eV (89%), with every sign right. Most of that miss is from two shifts in SiO₂ between forms of opposite charge, which it made about 2.5 times too large.", "known_error": "In our tests in r²SCAN, a cell about twice as large moved 35 shifts at 16 charged defects by a mean 0.02 eV (1.5% of their mean size) and at most 0.08, and 12 shifts at 6 neutral ones by a mean 0.04 eV (6%) and at most 0.15, at a deep defect in silicon. A cutoff of 600 eV with harder PAW files for the light elements moved 20 shifts by a mean 0.01 eV (0.7%). Like atoms' core levels in the perfect cells differ by up to 0.04 eV, and mostly by under 0.01, so a shift of under 0.1 eV means little. Searching 61 defects again, with three times the random moves, found a lower state at 7 of their 183 stable charges (4%).", "notes": ["In our tests on a few gas molecules, the frozen core of this PAW file for Si made Si 2p shifts about 10% larger than all-electron ΔSCF's in PySCF with bonds to F or Cl, and about 20% with bonds to O."], "lines": [{"line": "O 1s", "atom": "O2", "which": "the defect's own O", "neighbours_in_r²SCAN": "1 C at 1.47 Å and 2 Si at 1.67 to 1.73 Å", "Bader_charge_in_r²SCAN_e": -1.49, "against": "the line of O_C(+2) in the same crystal", "shift_eV": {"r²SCAN": 0.03, "HSE06": 0.1, "PBEsol": 0.14}, "agreement_between_methods": "The three methods don't settle the sign, as at least one is within 0.1 eV of zero. They span 0.11 eV.", "parts_in_r²SCAN_eV": {"initial_state": -0.78, "screening": 0.81}, "alignment_and_images_included_in_r²SCAN_eV": 0.09, "reference_sites_in_r²SCAN": [{"neighbours": "4 Si at 2.00 to 2.02 Å", "Bader_charge_e": -1.66}]}, {"line": "C 1s", "atom": "C1", "which": "part of the defect itself, on no site of C's own or sharing one", "neighbours_in_r²SCAN": "2 C at 1.39 to 1.43 Å and 1 Si at 1.75 Å", "Bader_charge_in_r²SCAN_e": -0.81, "against": "the mean line of C's sites in the perfect crystal", "note": "With the hole the lowest empty level lies only 0.20 eV in PBEsol above the highest filled one, at this k-point, and the far atoms feel only part of the charge that they do of a hole in the perfect crystal (63% in PBEsol). So some charge may have fallen towards that hole, or another final state may lie close by, and this shift is less sure.", "shift_eV": {"r²SCAN": 2.25, "HSE06": 2.54, "PBEsol": 2.0}, "agreement_between_methods": "The three methods agree on the sign. They span 0.54 eV, or 24% of their mean size.", "parts_in_r²SCAN_eV": {"initial_state": 2.64, "screening": -0.39}, "alignment_and_images_included_in_r²SCAN_eV": 0.76, "reference_sites_in_r²SCAN": [{"share": 0.5, "neighbours": "4 Si at 1.88 to 1.90 Å", "Bader_charge_e": -2.73, "shift_from_the_mean_eV": -0.03}, {"share": 0.5, "neighbours": "4 Si at 1.89 Å", "Bader_charge_e": -2.73, "shift_from_the_mean_eV": 0.03}]}, {"line": "Si 2p", "atom": "Si5", "which": "the Si whose bonds the defect changes most, or one of several such, which is on or near a site of its own, 1.7 Å from the nearest part of the defect", "neighbours_in_r²SCAN": "1 O at 1.67 Å and 3 C at 1.83 to 1.87 Å", "Bader_charge_in_r²SCAN_e": 2.84, "against": "the line of Si on the same kind of site in the perfect crystal", "shift_eV": {"r²SCAN": 1.45, "HSE06": 1.47, "PBEsol": 1.37}, "shift_from_the_mean_line_of_all_its_sites_eV": {"r²SCAN": 1.47, "HSE06": 1.49, "PBEsol": 1.39}, "agreement_between_methods": "The three methods agree on the sign. They span 0.10 eV, or 7% of their mean size.", "parts_in_r²SCAN_eV": {"initial_state": 1.28, "screening": 0.17}, "alignment_and_images_included_in_r²SCAN_eV": 0.74, "reference_sites_in_r²SCAN": [{"share": 0.5, "neighbours": "4 C at 1.88 to 1.89 Å", "Bader_charge_e": 2.74, "shift_from_the_mean_eV": -0.02}, {"is_this_atom's": true, "share": 0.5, "neighbours": "4 C at 1.89 to 1.90 Å", "Bader_charge_e": 2.73, "shift_from_the_mean_eV": 0.02}]}], "structure_in_r²SCAN": {"shape": "One C lies between the sites, with 2 C at 1.39 to 1.43 Å and 1 Si at 1.75 Å. One O lies 0.85 Å from a 4-fold site of C, with 1 C at 1.47 Å and 2 Si at 1.67 to 1.73 Å. Those two atoms are 2.18 Å apart. Of the host's other atoms, these have drawn apart: Si–C from 1.89 to 2.81 Å and Si–C from 1.90 to 2.95 Å. The site of C that holds C and O is of kind 1 of 2, which has 4 Si at 1.88 to 1.90 Å in the perfect crystal.", "largest_force_eV_per_Å": 0.02, "triplet_above_the_closed_shell_at_this_structure_and_k_point_eV": 1.46, "nearest_and_most_shifted_atoms": {"columns": "atom, x, y and z (Å from the defect's middle), Bader charge (e), and initial-state shift (eV; C 1s, O 1s and Si 2p) from its own site in the perfect crystal, or for one of the defect's own atoms from its reference", "rows": ["C1 -0.004 -0.313 1.044 -0.81 +2.64", "O2 0.004 0.313 -1.044 -1.49 -0.78", "C3 -0.008 -0.763 2.357 -1.60 +1.63", "C4 -0.003 0.911 0.298 -0.72 +3.47", "Si5 -0.001 0.793 -2.646 +2.84 +1.28", "Si6 -0.003 -1.299 -0.405 +2.86 +1.15", "C7 -0.004 -1.028 -3.048 -2.71 +0.88", "Si8 1.620 0.063 2.899 +2.74 +0.86", "Si9 -1.631 0.067 2.900 +2.74 +0.87", "Si10 1.649 1.856 0.407 +2.74 +0.96", "Si11 -1.655 1.846 0.407 +2.75 +0.93", "C12 -1.650 -1.946 -0.540 -2.74 +0.95", "C13 1.640 -1.950 -0.542 -2.74 +0.94", "C14 1.536 1.739 -2.964 -2.74 +0.78", "C15 -1.539 1.732 -2.966 -2.75 +0.77", "C16 1.578 1.814 2.253 -2.74 +0.64", "C17 3.027 0.860 -0.377 -2.70 +1.01", "C18 -3.034 0.854 -0.382 -2.70 +1.00"]}, "references": {"O_C(+2)": "One O lies on a 4-fold site of C, with 4 Si at 2.00 to 2.02 Å. The site of C that holds O is of kind 1 of 2, which has 4 Si at 1.88 to 1.90 Å in the perfect crystal."}, "primitive_cell_Å": ["3.0779 0.0000 0.0000", "-1.5390 2.6655 0.0000", "0.0000 0.0000 10.0772"], "supercell_matrix": [[0, 4, 0], [2, -1, -1], [-5, -2, 0]], "nearest_image_Å": 12.3}, "run_times": ["r²SCAN relaxation in VASP, with core levels and a triplet's single point, 2 runs (160 to 162 atoms): 726 to 753 s each on 16 vCPUs (AMD EPYC, Intel Xeon).", "r²SCAN relaxation of the perfect cell in VASP, with core levels and Bader charges (160 atoms): 369 s on 16 vCPUs (AMD EPYC).", "r²SCAN single point in VASP, and its Bader charges in critic2, 3 runs (160 to 162 atoms): 174 to 310 s each on 16 vCPUs (AMD EPYC, Intel Xeon).", "r²SCAN single points without a core hole and with each, in VASP, from a semilocal warm-up, 4 runs (160 to 162 atoms): 379 to 752 s each on 16 vCPUs (AMD EPYC).", "HSE06 single point without a core hole, in VASP, from a semilocal warm-up, 3 runs (160 to 162 atoms): 606 to 713 s each on 16 vCPUs (AMD EPYC).", "HSE06 single point with a core hole, in VASP, from a semilocal warm-up, 8 runs (160 to 162 atoms): 397 to 816 s each on 16 vCPUs (AMD EPYC, Intel Xeon).", "PBEsol single points without a core hole and with each, in VASP, from a semilocal warm-up, 4 runs (160 to 162 atoms): 113 to 289 s each on 16 vCPUs (AMD EPYC).", "PBEsol single point without a core hole, in VASP, from a semilocal warm-up (160 atoms): 72 s on 16 vCPUs (AMD EPYC)."]}